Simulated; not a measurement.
{"formula": "V2Pd8Ge", "space_group": "Immm", "property": "orbital make-up of the electronic states", "method": {"name": "r²SCAN, with Löwdin's projections of the states", "program": "our DFT code", "known_error": "In our tests on 61 crystals, our DFT code and VASP agreed within 0.05 eV on a centre and 1 point on a share nine times in ten, but another choice of orbitals often changes a share by 10 to 60% of itself, and typically moves a centre by 0.1 eV, or by 0.3 for an early metal's d and 0.7 for a metal's p."}, "notes": ["Our DFT code projects the states on free atoms' orbitals, made orthogonal by Löwdin's method, and our own script averages over energy, so counts and shares are approximate.", "A shell's centre is the mean energy of the middle 80% of its filled states, over all its element's atoms, and its marks are the means around their 10% and 90% points. Its count includes its share of the bonds, so a formally empty shell has one too.", "Energies are from the Fermi level, and states are counted down to −12 eV, or −17 for V 3d, Ge 4s and Ge 4p. A shell may have gaps between its marks, so its centre is a mean and needn't be a level. Weight in a distant band can pull a mark far out, and the centre too.", "Densities of states are of both spins, and are converged to about 5%, except beside narrow peaks and in dips. Those at the Fermi level are averaged over about 0.1 eV, so beside a steep edge they take in its tail.", "The rest of the states lies in shells that aren't named, such as most elements' outer s, or in no orbital, as between the atoms. Most metals' empty p shells aren't projected on, so their neighbours' counts and shares take in part of that weight.", "The remaining notes are on the crystal's structure and ground state.", "r²SCAN can give a metal moments that are too large, or that the real one lacks, and can choose the wrong order."], "structure": {"cell": {"a": 4.419, "b": 5.637, "c": 13.328}, "sites": [["V", "4i", 0, 0, 0.1911], ["Pd", "4g", 0, 0.2416, 0], ["Pd", "4j", 0.5, 0, 0.3156], ["Pd", "8l", 0, 0.2643, 0.3606], ["Ge", "2c", 0.5, 0.5, 0]], "relaxed_in": "r²SCAN", "starting_structure": "a calculated one from the Alexandria database"}, "values": {"filled_shells": {"V 3d": {"electrons_per_atom": 3.7, "centre_eV": -1.99, "lower_mark_eV": -4.7, "upper_mark_eV": -0.3}, "Pd 4d": {"electrons_per_atom": 9.3, "centre_eV": -3.27, "lower_mark_eV": -5.2, "upper_mark_eV": -1.4}, "Ge 4s": {"electrons_per_atom": 1.4, "centre_eV": -9.72, "lower_mark_eV": -10.6, "upper_mark_eV": -3.0}, "Ge 4p": {"electrons_per_atom": 2.8, "centre_eV": -4.34, "lower_mark_eV": -6.2, "upper_mark_eV": -0.9}}, "states_at_the_fermi_level_per_eV_per_atom": 0.67, "mean_states_per_eV_per_atom_in_ranges_from_the_fermi_level": {"−1.5 to 0 eV": 0.82, "−0.3 to 0 eV": 0.48, "0 to 0.3 eV": 0.85, "0 to 1.5 eV": 0.7}, "shares_at_the_fermi_level_percent": {"V 3d": 52, "Pd 4d": 32, "Ge 4p": 2, "Ge 4s": 1, "the rest": 13}, "states_at_the_fermi_level_per_eV_per_atom_of_its_element": {"V 3d": 1.92, "Pd 4d": 0.3, "Ge 4s": 0.049, "Ge 4p": 0.16}}, "ground_state": {"method": "r²SCAN", "program": "our DFT code", "energy_above_hull_meV_per_atom": 62, "magnetic_order": "antiferromagnetic"}, "notes_on_the_results": {"notes": ["Within 1.5 eV of the Fermi level the density of states, per eV and atom and averaged over about 0.1 eV, is highest (1.20) at −1.10 eV. Within 1.5 eV of the Fermi level it is lowest (0.42) at −0.20 eV."]}, "run_times": {"this_property": ["Our DFT code, r²SCAN single point with density of states (22 atoms, 168 k-points, 900-point k-mesh for the density of states, spin-polarised): 6.2 min on 16 vCPUs (Intel Xeon)."]}}